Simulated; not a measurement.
{"material": "amorphous SiO₂/largely crystalline HfO₂ with an oxide layer of 50% In and 50% Na", "family": "dipole layers between amorphous silica and largely crystalline hafnia", "design": {"dopant": "Na", "codopant": "In", "share": 50}, "added_cations_1e14_per_cm2": {"In": 3.63, "Na": 3.63}, "method": "Learned potentials made this structure. NEP89 quenched the two films, and PET-MAD relaxed them, and then, with every mass set to 25 u, melted the middle of the stack at 5000 K, held it at 3200 K for 4.5 ps, cooled it to 1400 K in 9 ps and then to 100 K, and relaxed it. r²SCAN at 500 eV (PAW, Γ point, dipole correction) then relaxed it for up to 12 steps, towards 0.12 eV/Å. Atoms tagged 0 stayed where the potentials put them, and those tagged 2 moved as one body. The undoped stacks' and crystalline oxides' values were calculated beforehand in the DFT code, with the same PAW files. A threshold shift is the vacuum step of a blank, which is the same stack with a layer of HfO₂, less this stack's.", "check_against_measurements": "This method missed its check: for six elements, differences between mean shifts were 0.32 V off, where 0.25 was allowed and predicting no change gives 0.44. That supports a large change's direction, and not its size. The other quantities are unchecked. No measured shift was compared for In. No measured shift was compared for Na.", "limits": "There is no silicon channel, gate metal or fixed charge, and the layer was put at the interface by hand. The potentials have no explicit long-range electrostatics. PET-MAD's energies favour large dipoles more than r²SCAN's do, so it probably exaggerates differences between layers. The slab's free faces can set its gap. The melt's height is fixed by an assumed volume for each oxide, which the added thickness mostly repeats.", "note": "This is one small glass. Its step scatters from glass to glass by 0.6 to 1.2 V, depending on the layer, so only the mean of many is a prediction. A state's shares are as the DFT code divides it among the atoms, and another division would give other shares.", "zero_of_the_shifts": "The blank only adds HfO₂ to HfO₂, which should shift nothing, yet its vacuum step lies 0.26 ± 0.05 V from that of the stack with no layer, for an unknown cause. So the zero of these shifts is unsure by about that much, and those from the blank were mostly more negative than the measured ones.", "threshold_shift_of_all_cells_V": {"mean": -0.918, "standard_error": 0.085, "cells": 128, "mean_from_the_stack_with_no_layer": -0.653}, "r2SCAN": {"vacuum_step_hafnia_less_silica_eV": -0.435, "slab_gap_eV": 3.155, "highest_filled_state_shares": {"O": 0.93, "Si": 0.05, "Hf": 0.0, "In": 0.0, "Na": 0.02}, "lowest_empty_state_shares": {"O": 0.54, "Si": 0.03, "Hf": 0.09, "In": 0.32, "Na": 0.01}, "threshold_shift_V": -0.541, "largest_force_left_eV_per_angstrom": 0.399, "dopants": {"In": {"effective_coordination_number": 4.58, "oxygen_bond_angstrom": 2.135, "share_of_its_oxygens_on_Si": 0.37, "share_of_its_oxygens_on_Hf": 0.68}, "Na": {"effective_coordination_number": 4.27, "oxygen_bond_angstrom": 2.335, "share_of_its_oxygens_on_Si": 0.71, "share_of_its_oxygens_on_Hf": 0.29}}, "Si_O_Si_bridges": 44, "oxygens_on_one_Si": 8, "O_O_bonds": 0}, "structure_from_the_learned_potentials": {"cell_angstrom": [10.5, 10.5, 29.0], "elements": "O O O O O O Si O Si Si Si O O O O O Si Si Si O O O O O O Si Si Si O O O Si O O O O Si O O O O Si O O O O Si Si O O Si Si O O Si O O O O O Si Si Si Si O O O Si O O O Si O O Hf O O Hf O Hf O O O Hf O Hf O O O O Hf O Hf Hf Hf Hf O O O O O O Hf O O O Hf O Hf O O O O Hf O O Hf Hf O O O Hf O O Hf O Hf O O O Hf Hf O O O Hf Hf O O O O Hf O O O O O O In Na In In O O O O Na Na In Na", "tags": "1011100110110100010100100110001000010111100100001000111100111110010101012111221222212211122121112112112221111211222212122112211221112212211122211111111111111111", "positions_angstrom": [[8.08, 2.835, 9.825], [5.072, 6.774, 6.671], [4.22, 7.114, 10.12], [10.122, 3.843, 14.079], [1.459, 8.457, 12.381], [7.881, 7.636, 6.333], [1.552, 8.604, 6.676], [6.052, 8.549, 11.051], [3.139, 5.906, 9.862], [4.148, 9.952, 6.508], [8.712, 0.093, 13.585], [0.619, 6.308, 13.561], [2.979, 3.093, 6.578], [3.812, 2.35, 12.204], [3.766, 5.393, 8.4], [9.77, 1.144, 8.765], [4.413, 2.364, 6.809], [6.026, 9.193, 12.55], [8.202, 1.289, 9.169], [2.163, 4.071, 13.401], [1.189, 4.68, 8.16], [5.832, 3.13, 6.501], [2.104, 0.412, 12.336], [2.469, 7.542, 7.54], [9.342, 5.638, 5.612], [1.673, 7.571, 13.699], [3.654, 0.745, 12.013], [9.357, 4.074, 6.059], [6.7, 7.83, 8.525], [0.802, 9.751, 7.539], [1.539, 6.372, 9.857], [0.252, 5.694, 9.021], [4.373, 0.968, 5.961], [9.897, 6.681, 8.02], [2.63, 5.498, 6.077], [6.603, 5.903, 10.468], [3.447, 0.871, 8.962], [8.586, 1.776, 13.595], [0.722, 9.957, 10.238], [3.195, 4.66, 10.938], [8.257, 4.053, 12.141], [7.42, 2.819, 6.781], [1.883, 1.278, 8.779], [4.823, 4.533, 12.953], [0.444, 3.66, 5.971], [4.423, 2.023, 8.398], [1.805, 4.212, 6.703], [0.62, 0.262, 8.779], [7.369, 10.032, 12.863], [3.784, 10.035, 8.101], [9.432, 7.019, 6.48], [6.34, 7.835, 6.947], [4.742, 10.262, 12.719], [9.752, 4.983, 10.033], [5.928, 7.227, 10.048], [3.1, 6.819, 14.062], [8.34, 2.939, 5.373], [7.462, 1.465, 7.714], [5.944, 8.038, 13.695], [3.927, 0.48, 10.428], [3.455, 3.935, 12.384], [9.068, 3.717, 10.713], [0.908, 4.828, 14.142], [3.541, 6.37, 7.126], [8.438, 3.956, 7.457], [7.608, 0.236, 10.112], [2.795, 9.296, 5.803], [9.3, 3.046, 12.936], [5.598, 9.187, 6.383], [10.04, 10.252, 12.675], [0.24, 7.899, 5.936], [0.894, 9.916, 11.861], [7.814, 3.117, 21.609], [1.068, 2.906, 17.71], [2.494, 6.548, 19.518], [6.349, 5.383, 15.6], [7.813, 10.118, 21.61], [3.975, 1.363, 22.106], [9.002, 2.954, 17.852], [1.31, 6.612, 23.201], [7.857, 1.365, 23.566], [10.342, 6.614, 21.807], [10.341, 3.114, 21.809], [7.612, 3.184, 19.392], [2.604, 4.863, 23.577], [1.31, 3.112, 23.202], [1.205, 8.413, 19.796], [1.251, 4.921, 19.384], [9.011, 1.382, 19.938], [7.857, 4.865, 23.564], [6.564, 3.112, 23.196], [3.75, 8.389, 19.87], [9.227, 4.864, 22.094], [2.427, 3.196, 19.508], [5.506, 4.998, 17.297], [7.599, 10.106, 19.487], [0.164, 1.363, 23.622], [3.929, 6.458, 18.031], [1.406, 7.05, 17.687], [5.418, 1.362, 23.627], [8.732, 10.213, 15.118], [3.709, 10.292, 18.013], [1.31, 10.112, 23.202], [0.163, 4.864, 23.623], [2.564, 6.616, 21.62], [2.978, 1.34, 15.448], [2.77, 6.7, 16.233], [8.927, 4.817, 19.908], [5.053, 1.412, 18.348], [10.34, 10.112, 21.81], [6.22, 10.16, 17.862], [3.763, 1.389, 19.986], [5.088, 10.113, 21.814], [6.564, 6.612, 23.195], [2.605, 1.366, 23.578], [5.417, 8.362, 23.627], [5.032, 8.422, 18.221], [9.227, 1.363, 22.094], [1.238, 4.957, 15.747], [2.562, 3.117, 21.619], [7.815, 6.617, 21.609], [7.659, 6.634, 19.385], [3.62, 4.84, 20.057], [2.605, 8.365, 23.576], [3.977, 8.362, 22.104], [9.009, 8.347, 19.922], [10.349, 8.384, 18.343], [5.417, 4.863, 23.627], [7.856, 8.364, 23.564], [6.286, 2.932, 17.589], [2.37, 10.141, 19.538], [10.29, 1.319, 18.357], [0.163, 8.362, 23.624], [5.088, 3.113, 21.814], [6.512, 4.909, 19.198], [6.564, 10.112, 23.196], [9.228, 8.363, 22.093], [6.411, 6.977, 17.7], [6.495, 1.42, 19.735], [6.495, 8.393, 19.743], [5.089, 6.612, 21.812], [3.975, 4.862, 22.105], [2.562, 10.119, 21.62], [3.744, 3.021, 17.972], [1.481, 8.338, 15.151], [3.971, 8.355, 16.337], [9.092, 10.094, 18.067], [1.221, 1.356, 19.752], [5.241, 6.158, 14.041], [7.283, 8.573, 15.632], [10.216, 4.748, 18.028], [2.572, 9.986, 16.087], [3.814, 4.926, 16.021], [9.231, 6.642, 17.954], [1.083, 10.119, 17.75], [10.173, 2.786, 11.56], [5.893, 9.96, 9.256], [7.855, 1.873, 15.918], [2.575, 3.184, 16.159], [6.16, 3.904, 11.098]]}, "structure_after_r2SCAN": {"cell_angstrom": [10.5, 10.5, 29.0], "elements": "O O O O O O Si O Si Si Si O O O O O Si Si Si O O O O O O Si Si Si O O O Si O O O O Si O O O O Si O O O O Si Si O O Si Si O O Si O O O O O Si Si Si Si O O O Si O O O Si O O Hf O O Hf O Hf O O O Hf O Hf O O O O Hf O Hf Hf Hf Hf O O O O O O Hf O O O Hf O Hf O O O O Hf O O Hf Hf O O O Hf O O Hf O Hf O O O Hf Hf O O O Hf Hf O O O O Hf O O O O O O In Na In In O O O O Na Na In Na", "tags": "1011100110110100010100100110001000010111100100001000111100111110010101012111221222212211122121112112112221111211222212122112211221112212211122211111111111111111", "positions_angstrom": [[8.152, 2.822, 9.861], [5.072, 6.774, 6.671], [4.206, 7.219, 10.003], [10.41, 3.982, 14.0], [1.708, 8.486, 12.069], [7.881, 7.636, 6.333], [1.552, 8.604, 6.676], [5.961, 8.826, 10.93], [3.14, 5.978, 9.834], [4.148, 9.952, 6.508], [8.868, 0.034, 13.403], [0.943, 6.412, 13.34], [2.979, 3.093, 6.578], [3.857, 2.413, 11.964], [3.766, 5.393, 8.4], [9.77, 1.144, 8.765], [4.413, 2.364, 6.809], [6.145, 9.427, 12.452], [8.202, 1.289, 9.169], [2.447, 4.14, 13.41], [1.189, 4.68, 8.16], [5.832, 3.13, 6.501], [2.128, 0.486, 12.29], [2.469, 7.542, 7.54], [9.342, 5.638, 5.612], [2.05, 7.654, 13.39], [3.688, 0.815, 11.982], [9.357, 4.074, 6.059], [6.7, 7.83, 8.525], [0.802, 9.751, 7.539], [1.532, 6.392, 9.835], [0.252, 5.694, 9.021], [4.373, 0.968, 5.961], [9.897, 6.681, 8.02], [2.63, 5.498, 6.077], [6.458, 6.207, 10.944], [3.447, 0.871, 8.962], [9.043, 1.709, 13.667], [0.801, 9.912, 10.139], [3.266, 4.779, 10.92], [8.428, 3.967, 12.188], [7.42, 2.819, 6.781], [1.883, 1.278, 8.779], [5.063, 4.434, 12.782], [0.444, 3.66, 5.971], [4.423, 2.023, 8.398], [1.805, 4.212, 6.703], [0.62, 0.262, 8.779], [7.428, 10.384, 12.679], [3.784, 10.035, 8.101], [9.432, 7.019, 6.48], [6.34, 7.835, 6.947], [4.783, 10.375, 12.738], [9.752, 4.961, 10.026], [5.871, 7.42, 10.112], [3.507, 6.936, 13.577], [8.34, 2.939, 5.373], [7.462, 1.465, 7.714], [6.304, 8.199, 13.476], [3.934, 0.439, 10.409], [3.637, 3.974, 12.28], [9.207, 3.642, 10.747], [1.185, 4.986, 14.053], [3.541, 6.37, 7.126], [8.438, 3.956, 7.457], [7.608, 0.206, 10.06], [2.795, 9.296, 5.803], [9.576, 3.05, 12.98], [5.598, 9.187, 6.383], [10.107, 10.148, 12.421], [0.24, 7.899, 5.936], [1.026, 9.913, 11.734], [8.589, 3.523, 21.091], [1.974, 3.135, 17.243], [3.251, 6.923, 19.013], [6.906, 5.735, 15.031], [8.588, 10.524, 21.092], [4.75, 1.769, 21.589], [9.862, 3.367, 17.411], [2.085, 7.018, 22.684], [8.633, 1.771, 23.049], [11.117, 7.02, 21.29], [11.116, 3.52, 21.292], [8.408, 3.581, 18.873], [3.38, 5.269, 23.06], [2.085, 3.518, 22.684], [1.95, 8.832, 19.29], [2.02, 5.269, 18.842], [9.777, 1.78, 19.451], [8.632, 5.271, 23.047], [7.34, 3.518, 22.678], [4.521, 8.789, 19.316], [10.002, 5.269, 21.576], [3.224, 3.573, 18.988], [6.171, 5.286, 16.783], [8.369, 10.5, 18.997], [0.939, 1.769, 23.104], [4.666, 6.812, 17.508], [2.124, 7.412, 17.258], [6.193, 1.768, 23.11], [8.923, 9.847, 14.799], [4.462, 10.737, 17.462], [2.086, 10.518, 22.684], [0.938, 5.27, 23.106], [3.339, 7.022, 21.102], [3.464, 1.628, 14.77], [3.441, 7.048, 15.768], [9.69, 5.26, 19.388], [5.843, 1.815, 17.887], [11.115, 10.518, 21.293], [6.977, 10.58, 17.392], [4.535, 1.8, 19.474], [5.863, 10.519, 21.297], [7.339, 7.018, 22.678], [3.38, 1.772, 23.061], [6.192, 8.768, 23.109], [5.808, 8.799, 17.666], [10.003, 1.769, 21.577], [1.608, 5.274, 15.593], [3.338, 3.523, 21.101], [8.59, 7.022, 21.091], [8.397, 7.012, 18.851], [4.391, 5.232, 19.538], [3.38, 8.771, 23.058], [4.752, 8.768, 21.587], [9.765, 8.774, 19.397], [11.088, 8.798, 17.826], [6.192, 5.268, 23.109], [8.632, 8.77, 23.046], [7.111, 3.278, 17.1], [3.142, 10.518, 19.021], [11.098, 1.731, 17.912], [0.938, 8.767, 23.106], [5.863, 3.518, 21.297], [7.272, 5.285, 18.657], [7.34, 10.517, 22.679], [10.003, 8.768, 21.576], [7.118, 7.309, 17.168], [7.279, 1.818, 19.267], [7.251, 8.773, 19.196], [5.864, 7.018, 21.295], [4.75, 5.268, 21.588], [3.338, 10.525, 21.102], [4.604, 3.466, 17.446], [2.022, 8.533, 14.778], [4.591, 8.713, 15.848], [9.834, 10.56, 17.537], [1.994, 1.713, 19.325], [5.772, 6.237, 13.312], [8.116, 7.794, 15.119], [10.99, 5.201, 17.459], [3.276, 10.316, 15.586], [4.383, 5.247, 15.547], [9.928, 7.088, 17.402], [1.832, 10.497, 17.243], [10.372, 2.776, 11.538], [5.926, 10.07, 9.054], [8.432, 1.259, 15.904], [3.334, 3.447, 15.651], [6.333, 3.942, 10.966]]}, "run_times": ["melt and quench of 2 cells with the learned potential PET-MAD, 64 runs (160 atoms): 1,886 to 6,805 s each on 4 vCPUs (AMD EPYC, Intel Xeon).", "r²SCAN relaxation, 128 runs (160 atoms): 115 to 591 s each on 16 vCPUs (AMD EPYC, Intel Xeon).", "HSE06 single point, 4 runs (160 atoms): 429 to 851 s each on 16 vCPUs (AMD EPYC, Intel Xeon)."]}